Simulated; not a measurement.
{"formula": "SrCo2F6", "space_group": "P-31m", "property": "infrared spectrum", "method": {"name": "r²SCAN+U (U = 2.3 eV on Co), from the harmonic vibrations at Γ and the Born charges, with those charges from Berry phases, and with the electronic permittivity in HSE06", "program": "dft", "known_error": "In our tests of r²SCAN on 200 measured infrared and Raman lines of 41 crystals, half of the frequencies were within 1.6% and nine in ten within 7%, soft ones worst, but no intensity was compared with a measurement; none of those tests was on a magnet."}, "notes": ["In our tests HSE06's electronic permittivity was 5% below the measured one in MnO, and 7 to 25% below PBEsol+U's in four oxides.", "By symmetry, the optical modes are 2A1g + 4Eg, seen in Raman spectra alone; 3A2u + 4Eu, seen in infrared spectra alone; and A1u + 2A2g, seen in neither.", "Only a few kinds of bond are examined in naming a mode's motion, so it may also stretch others.", "The lines are at their harmonic, transverse frequencies. Stability away from Γ wasn't calculated. Intensities are areas, averaged over directions and for a mole of the formula as it's written. A relative one has the largest as 100, and is null where symmetry forbids the line. Brackets give the direction of the field that is absorbed. Only the main shares of the kinetic energy are given.", "The remaining notes are on the crystal's structure and ground state.", "In our tests on five chlorides and bromides, the gap in r²SCAN with a U was up to 1.5 eV too narrow. We have tested no fluoride, whose gap may be several eV too narrow.", "r²SCAN+U can choose the wrong magnetic order, or give one to a crystal that really has none."], "caution": "The crystal's structure or ground state is in some doubt; see the notes after the results.", "structure": {"cell": {"a": 5.37, "c": 5.166}, "sites": [["Sr", "1a", 0, 0, 0], ["Co", "2d", "1/3", "2/3", 0.5], ["F", "6k", 0.358, 0, 0.2881]], "relaxed_in": "r²SCAN+U (U = 2.3 eV on Co)", "starting_structure": "a calculated one from the Alexandria database"}, "values": {"infrared_active_lines": 7, "strongest_line_cm-1": 357, "its_intensity_km_per_mol": 1105, "total_intensity_km_per_mol": 1891, "highest_polar_longitudinal_frequency_cm-1": 486, "lines": [{"frequency_cm-1": 91, "symmetry": "A2u (∥ c)", "relative_intensity": 8, "raman_active": false, "kinetic_energy": "F 68%, Sr 32%"}, {"frequency_cm-1": 123, "symmetry": "Eg", "relative_intensity": null, "raman_active": true, "kinetic_energy": "F 96%"}, {"frequency_cm-1": 124, "symmetry": "A2g", "relative_intensity": null, "raman_active": false, "kinetic_energy": "Co 85%, F 15%"}, {"frequency_cm-1": 138, "symmetry": "Eu (⊥ c)", "relative_intensity": 16, "raman_active": false, "kinetic_energy": "Sr 58%, F 36%"}, {"frequency_cm-1": 187, "symmetry": "Eu (⊥ c)", "relative_intensity": 2, "raman_active": false, "kinetic_energy": "F 67%, Co 21%"}, {"frequency_cm-1": 219, "symmetry": "A1g", "relative_intensity": null, "raman_active": true, "kinetic_energy": "F 100%"}, {"frequency_cm-1": 229, "symmetry": "A2u (∥ c)", "relative_intensity": 0, "raman_active": false, "kinetic_energy": "Sr 40%, Co 32%, F 29%"}, {"frequency_cm-1": 246, "symmetry": "Eg", "relative_intensity": null, "raman_active": true, "kinetic_energy": "Co 69%, F 31%"}, {"frequency_cm-1": 271, "symmetry": "Eg", "relative_intensity": null, "raman_active": true, "kinetic_energy": "F 89%", "motion": "stretches Co–F"}, {"frequency_cm-1": 313, "symmetry": "Eu (⊥ c)", "relative_intensity": 1, "raman_active": false, "kinetic_energy": "F 94%", "motion": "stretches Co–F"}, {"frequency_cm-1": 339, "symmetry": "A2g", "relative_intensity": null, "raman_active": false, "kinetic_energy": "F 85%, Co 15%", "motion": "stretches Co–F"}, {"frequency_cm-1": 356, "symmetry": "A2u (∥ c)", "relative_intensity": 44, "raman_active": false, "kinetic_energy": "F 68%, Co 31%", "motion": "stretches Co–F"}, {"frequency_cm-1": 357, "symmetry": "Eu (⊥ c)", "relative_intensity": 100, "raman_active": false, "kinetic_energy": "F 67%, Co 32%", "motion": "stretches Co–F"}, {"frequency_cm-1": 407, "symmetry": "Eg", "relative_intensity": null, "raman_active": true, "kinetic_energy": "F 84%, Co 16%", "motion": "stretches Co–F"}, {"frequency_cm-1": 408, "symmetry": "A1u", "relative_intensity": null, "raman_active": false, "kinetic_energy": "F 100%", "motion": "stretches Co–F"}, {"frequency_cm-1": 455, "symmetry": "A1g", "relative_intensity": null, "raman_active": true, "kinetic_energy": "F 100%", "motion": "stretches Co–F"}]}, "ground_state": {"method": "r²SCAN+U", "program": "dft", "energy_above_hull_meV_per_atom": 27, "magnetic_order": "ferromagnetic", "kind_of_order_is_decided_in_this_method": false}, "notes_on_the_results": {"notes": ["The Born charges, as means over directions and each element's atoms, are 2.50 for Sr, 2.09 for Co and −1.11 for F. A line's dipole needn't follow from the mean Born charges, since their principal values run from −1.40 to −0.67 for F.", "The remaining notes are on the crystal's structure and ground state.", "The magnetic order is undecided, since the lowest states are too close to rank with confidence."]}, "run_times": {"this_property": ["r²SCAN+U finite-difference Γ-point phonons with their ground state (9 atoms, 81 k-points, spin-polarised): 62 s on 16 vCPUs (AMD EPYC).", "r²SCAN+U single point with Berry-phase polarisation, 7 runs (9 atoms, 5×5×5 k-mesh, spin-polarised): 13 to 53 s each on 4 vCPUs (AMD EPYC), summing to 3.9 min.", "HSE06 single point (9 atoms, 3×3×3 k-mesh, spin-polarised): 23 s on 16 vCPUs (AMD EPYC).", "HSE06 DFPT permittivity and Born charges with their ground state (9 atoms, 3×3×3 k-mesh, further k-points of its own for the field's response, spin-polarised): 88 s on 16 vCPUs (AMD EPYC).", "Together these used 62 vCPU-minutes."]}}